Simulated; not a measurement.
{"formula": "C12H11FeNO5S", "space_group": "P-1", "property": "refractive index and optical absorption", "method": {"name": "r²SCAN+rVV10 by independent particles, moved to HSE06's gap, without excitons, local fields, phonons or spin–orbit coupling", "program": "dft"}, "notes": ["The onsets rest on HSE06's gap, which is too narrow in such crystals, and leave out excitons, which lower a real edge and so take back much of that error, or reverse it. In our two tests, that gap lay 0.3 and 0.4 eV above the measured edge of absorption.", "Coordinates of k are in the reciprocal axes of the conventional cell.", "The remaining notes are on the crystal's structure and ground state.", "In a crystal of molecules, the gap in r²SCAN+rVV10 was typically 35 to 45% narrower than by G₀W₀ in our tests."], "caution": "Some of these results are doubtful; see the notes after them.", "values": {"refractive_index_at_long_wavelengths": 1.85, "electronic_permittivity": 3.42, "refractive_index_at_589_nm": 1.91, "refractive_index_at_589_nm_by_polarisation": {"at 33° from b": 1.82, "at 19° from a": 1.91, "at 24° from c": 1.98}, "birefringence_at_long_wavelengths": 0.147, "birefringence_at_589_nm": 0.166, "abbe_number": 20, "onset_of_direct_absorption_at_1_per_μm_eV": 3.93, "onset_above_band_gap_eV": 0.02, "onset_of_direct_absorption_at_10_per_μm_eV": 4.07, "direct_absorption_at_589_nm_per_μm": 0, "efficiency_of_an_ideal_solar_cell_0.5_μm_thick_by_direct_absorption_percent": 0.1}, "structure": {"cell": {"a": 7.618, "b": 8.025, "c": 10.784, "alpha": 99.23, "beta": 104.4, "gamma": 93.67}, "sites": [["N", "2i", 0.0671, 0.2401, 0.3553], ["H", "2i", 0.0773, 0.6277, 0.9273], ["H", "2i", 0.1284, 0.6691, 0.3506], ["H", "2i", 0.1788, 0.227, 0.6737], ["H", "2i", 0.2509, 0.5749, 0.8021], ["H", "2i", 0.3054, 0.6264, 0.5687], ["H", "2i", 0.3118, 0.7971, 0.8318], ["H", "2i", 0.3751, 0.0539, 0.5188], ["H", "2i", 0.3657, 0.7734, 0.0694], ["H", "2i", 0.4581, 0.2634, 0.5236], ["H", "2i", 0.4514, 0.3523, 0.905], ["H", "2i", 0.484, 0.7556, 0.2302], ["Fe", "2i", 0.1668, 0.178, 0.206], ["C", "2i", 0.0784, 0.9647, 0.1798], ["C", "2i", 0.0729, 0.6964, 0.4339], ["C", "2i", 0.0988, 0.2476, 0.5803], ["C", "2i", 0.0989, 0.7074, 0.6603], ["C", "2i", 0.1674, 0.219, 0.4721], ["C", "2i", 0.1724, 0.672, 0.5548], ["C", "2i", 0.1965, 0.6973, 0.7973], ["C", "2i", 0.2645, 0.1306, 0.0754], ["C", "2i", 0.3047, 0.5322, 0.1188], ["C", "2i", 0.3486, 0.1626, 0.4695], ["C", "2i", 0.3683, 0.1199, 0.3295], ["C", "2i", 0.4323, 0.6878, 0.1304], ["O", "2i", 0.0409, 0.8208, 0.1672], ["O", "2i", 0.0749, 0.7219, 0.879], ["O", "2i", 0.1888, 0.4728, 0.0167], ["O", "2i", 0.3315, 0.0932, -0.0078], ["O", "2i", 0.5049, 0.0613, 0.312], ["S", "2i", 0.341, 0.4417, 0.2587]], "relaxed_in": "r²SCAN+rVV10", "starting_structure": "a measured one from the Crystallography Open Database"}, "ground_state": {"method": "r²SCAN+rVV10", "program": "dft", "energy_above_hull_meV_per_atom": 250, "magnetic_order": "none"}, "notes_on_the_results": {"notes": ["The shift to HSE06's gap, of 1.01 eV, is probably set by d or f levels. It would then be false for the other transitions, and this spectrum far from the real one.", "Every transition is moved up by 1.01 eV, which makes the least direct gap 3.92 eV, as in HSE06. That is also its band gap, to within 0.02 eV.", "The transition across r²SCAN+rVV10's least direct gap, at the zone-boundary point k = (0.5, 0.5, −0.5), is forbidden or nearly so: its Kane energy 2|p|²/m is under 0.01 eV. The first transition at that point whose mean Kane energy is 1 eV or more lies 1.43 eV higher.", "Some polarisation reaches 1 per μm at 3.92 eV, and at 4.35 eV all of them do, a spread of 0.43 eV. The first polarisation lies at 11° from a and the last at 40° from b, 78° apart.", "Up to 11 eV, the mean ε₂, smoothed by 0.1 eV, has peaks of 4.0 at 6.1 eV, 3.4 at 6.9 eV, 2.5 at 7.6 eV and 2.1 at 8.2 eV.", "If this gap lies between the filled and the empty d levels of Fe, HSE06 may overstate it, since in pyrite it sets such levels over 1 eV farther apart than GW does (Zhang and Jiang, 2021, Front. Chem. 9, 747972). The onsets would then be too high, and the index too low.", "The remaining notes are on the crystal's structure and ground state.", "Its volume ends 5% smaller than in the measured structure from which it began. The calculation leaves out thermal and zero-point expansion."], "on_the_method": {"known_error": "In our test on pyrite, in which so large a shift was set by d levels, this method put the edge of absorption over 1 eV too high."}}, "run_times": {"this_property": ["HSE06 single point with band energies (62 atoms, 18 k-points, bands at 7 k-points): 53 s on 32 vCPUs (Intel Xeon).", "r²SCAN+rVV10 single point with independent-particle optics (62 atoms, 30 k-points, 277 bands, k·p interpolation between the k-points): 34 s on 16 vCPUs (AMD EPYC).", "r²SCAN+rVV10 single point with independent-particle optics (62 atoms, 30 k-points, 1 k-point for the optics, 97 empty bands): 55 s on 16 vCPUs (Intel Xeon).", "Together these used 52 vCPU-minutes."]}}